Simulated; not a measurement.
{"formula": "Ni5Ir", "space_group": "Amm2", "property": "magnetic moments under pressure", "method": {"name": "r²SCAN, from cells of slightly less and more volume with the shape and atoms relaxed, at 0 K", "program": "dft", "known_error": "In our tests of r²SCAN on three strongly magnetic metals, the net moment's fall with pressure was within 12% of the measured one in two of them, but three times too small in YFe₂, and in 29 crystals whose d ln m/d ln V was 1 or more, another meta-GGA found no magnetic order in half, and typically differed by a factor of two in the rest."}, "notes": ["The values leave out spin–orbit coupling.", "The remaining notes are on the crystal's structure and ground state.", "The magnetic orders were compared without spin–orbit coupling, which is strong on Ir, and can change which is lowest.", "r²SCAN can give a metal moments that are too large, or that the real one lacks, and can choose the wrong order."], "values": {"log_moment_slope_with_log_volume": 1.09, "hydrostatic_bulk_modulus_GPa": 231}, "structure": {"cell": {"a": 4.107, "b": 2.55, "c": 12.996}, "sites": [["Ni", "2a", 0, 0, 0], ["Ni", "2a", 0, 0, 0.3245], ["Ni", "2a", 0, 0, 0.6598], ["Ni", "2b", 0.5, 0, 0.2161], ["Ni", "2b", 0.5, 0, 0.5548], ["Ir", "2b", 0.5, 0, 0.885]], "relaxed_in": "r²SCAN", "starting_structure": "a calculated one from the Alexandria database"}, "ground_state": {"method": "r²SCAN", "program": "dft", "energy_above_hull_meV_per_atom": 61, "magnetic_order": "ferromagnetic"}, "notes_on_the_results": {"notes": ["With 2% less and more volume (steps of 0.02 in ln V), and the shape and atoms relaxed, in the same magnetic order, the pressure changes by +4.84 and −4.39 GPa, which is a bulk modulus of 231 GPa. Each 1% of volume changes a by 0.33%, b by 0.30% and c by 0.37%.", "The integral of the spin density's size, which is 0.89 μB per atom, changes by −2.26% when squeezed and by +2.08% when stretched, so d ln m/d ln V is 1.09. The net moment changes by −0.089 and +0.080 μB per formula unit.", "The remaining notes are on the crystal's structure and ground state.", "Another structure of this formula, one from Alexandria in space group C2/m, lies 46 meV per atom below the crystal."]}, "run_times": {"this_property": ["r²SCAN relaxation in a fixed cell, 8 runs (6 atoms, 1,280 k-points, spin-polarised): from 24 s (3 steps) to 1.8 min (4 steps) on 16 vCPUs, summing to 6.8 min."]}}